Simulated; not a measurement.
{"formula": "Co2InBr8", "space_group": "C2/m", "property": "orbital make-up of the electronic states", "method": {"name": "r²SCAN+U+rVV10 (U = 2.3 eV on Co), with Löwdin's projections of the states", "program": "our DFT code", "known_error": "In our tests on eleven compounds of Cr to Ni, VASP's U, which acts on other orbitals than our DFT code's, gave the d states 1 to 9 points more of the valence edge, in one made the lowest empty state another band's, and moved the d states' centre up by up to 0.4 eV and the anion's p down by up to 0.6 in the five where those were compared, while another choice of orbitals often changes a share by 10 to 60% of itself."}, "notes": ["Our DFT code projects the states on free atoms' orbitals, made orthogonal by Löwdin's method, and our own script averages over energy, so counts and shares are approximate.", "A shell's centre is the mean energy of the middle 80% of its filled states, over all its element's atoms, and its marks are the means around their 10% and 90% points. Its count includes its share of the bonds, so a formally empty shell has one too.", "Energies are from the valence-band top, and states are counted down to −12 eV, or −17 for In 5s, In 5p and Br 4p. A shell may have gaps between its marks, so its centre is a mean and needn't be a level. Weight in a distant band can pull a mark far out, and the centre too.", "The U lowers the filled states of the shell that it acts on and raises the empty ones, so these figures depend on its size.", "The shares of the highest filled and the lowest empty state are means over any states that are degenerate with them. Those within 0.3 eV can differ, since a flatter band nearby can outweigh that state.", "The rest of the states lies in shells that aren't named, such as most elements' outer s, or in no orbital, as between the atoms. Most metals' empty p shells aren't projected on, so their neighbours' counts and shares take in part of that weight.", "These states are calculated without spin–orbit coupling, which would split Br 4p and In 5p.", "The remaining notes are on the crystal's structure and ground state.", "In our tests on five chlorides and bromides, the gap in r²SCAN with a U was up to 1.5 eV too narrow.", "r²SCAN+U+rVV10 can choose the wrong magnetic order, or give one to a crystal that really has none."], "caution": "The crystal's structure or ground state is in some doubt; see the notes after the results.", "structure": {"cell": {"a": 13.932, "b": 7.251, "c": 6.431, "beta": 92.6}, "sites": [["Co", "4i", 0.169, 0, 0.609], ["In", "2a", 0, 0, 0], ["Br", "4i", 0.1723, 0, 0.2376], ["Br", "4i", 0.3298, 0, 0.7265], ["Br", "8j", 0.0773, 0.2502, 0.756]], "relaxed_in": "r²SCAN+U+rVV10 (U = 2.3 eV on Co)", "starting_structure": "a calculated one from the Alexandria database"}, "values": {"filled_shells": {"Co 3d": {"electrons_per_atom": 7.3, "centre_eV": -3.47, "lower_mark_eV": -5.0, "upper_mark_eV": -1.0}, "In 5s": {"electrons_per_atom": 0.9, "centre_eV": -6.0, "lower_mark_eV": -13.6, "upper_mark_eV": -3.5}, "In 5p": {"electrons_per_atom": 1.5, "centre_eV": null, "lower_mark_eV": null, "upper_mark_eV": -1.9}, "Br 4p": {"electrons_per_atom": 5.4, "centre_eV": -1.76, "lower_mark_eV": -3.8, "upper_mark_eV": -0.4}}, "shares_within_0.3_eV_of_the_valence_band_top_percent": {"Br 4p": 88, "Co 3d": 11, "the rest": 1}, "shares_within_0.3_eV_of_the_conduction_band_bottom_percent": {"Br 4p": 86, "Co 3d": 14}, "shares_of_the_highest_filled_state_percent": {"Br 4p": 92, "Co 3d": 8, "the rest": 1}, "shares_of_the_lowest_empty_state_percent": {"Br 4p": 84, "Co 3d": 15, "the rest": 1}}, "ground_state": {"method": "r²SCAN+U+rVV10", "program": "our DFT code", "energy_above_hull_meV_per_atom": 117, "magnetic_order": "antiferromagnetic"}, "notes_on_the_results": {"notes": ["Part of In 5p lies far down, among the s bands, which pull its lower mark down to −14.4 eV, and can pull its centre too, which comes out at −6.85 eV, so neither is given as a value.", "The remaining notes are on the crystal's structure and ground state.", "The crystal's relaxation moved far from the starting structure.", "In its magnetic order, a distortion strains the crystal by up to 0.7% and shifts atoms by up to 0.06 Å, which is averaged out in the structure that is given.", "The electrons with a U may settle in several states, and this is the lowest that a search found in this cell."]}, "run_times": {"this_property": ["Our DFT code, r²SCAN+U+rVV10 single point with density of states (22 atoms, 80 k-points, 288-point k-mesh for the density of states, spin-polarised): 6.8 min on 16 vCPUs (Intel Xeon)."]}}